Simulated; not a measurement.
{"material": "amorphous SiO₂/largely crystalline HfO₂ with an oxide layer of 75% Ga and 25% Nb", "family": "dipole layers between amorphous silica and largely crystalline hafnia", "design": {"dopant": "Nb", "codopant": "Ga", "share": 75}, "added_cations_1e14_per_cm2": {"Ga": 5.44, "Nb": 1.81}, "method": "Learned potentials made this structure. NEP89 quenched the two films, and PET-MAD relaxed them, and then, with every mass set to 25 u, melted the middle of the stack at 5000 K, held it at 3200 K for 4.5 ps, cooled it to 1400 K in 9 ps and then to 100 K, and relaxed it. r²SCAN at 500 eV (PAW, Γ point, dipole correction) then relaxed it for up to 12 steps, towards 0.12 eV/Å. Atoms tagged 0 stayed where the potentials put them, and those tagged 2 moved as one body. The undoped stacks' and crystalline oxides' values were calculated beforehand in the DFT code, with the same PAW files. A threshold shift is the vacuum step of a blank, which is the same stack with a layer of HfO₂, less this stack's.", "check_against_measurements": "This method missed its check: for six elements, differences between mean shifts were 0.32 V off, where 0.25 was allowed and predicting no change gives 0.44. That supports a large change's direction, and not its size. The other quantities are unchecked. No measured shift was compared for Ga. No measured shift was compared for Nb.", "limits": "There is no silicon channel, gate metal or fixed charge, and the layer was put at the interface by hand. The potentials have no explicit long-range electrostatics. PET-MAD's energies favour large dipoles more than r²SCAN's do, so it probably exaggerates differences between layers. The slab's free faces can set its gap. The melt's height is fixed by an assumed volume for each oxide, which the added thickness mostly repeats.", "note": "This is one small glass. Its step scatters from glass to glass by 0.6 to 1.2 V, depending on the layer, so only the mean of many is a prediction. A state's shares are as the DFT code divides it among the atoms, and another division would give other shares.", "zero_of_the_shifts": "The blank only adds HfO₂ to HfO₂, which should shift nothing, yet its vacuum step lies 0.26 ± 0.05 V from that of the stack with no layer, for an unknown cause. So the zero of these shifts is unsure by about that much, and those from the blank were mostly more negative than the measured ones.", "threshold_shift_of_all_cells_V": {"mean": 0.107, "standard_error": 0.062, "cells": 126, "mean_from_the_stack_with_no_layer": 0.369}, "r2SCAN": {"vacuum_step_hafnia_less_silica_eV": -0.276, "slab_gap_eV": 2.774, "highest_filled_state_shares": {"Si": 0.0, "O": 0.94, "Hf": 0.06, "Ga": 0.0, "Nb": 0.0}, "lowest_empty_state_shares": {"Si": 0.0, "O": 0.33, "Hf": 0.07, "Ga": 0.06, "Nb": 0.55}, "threshold_shift_V": -0.885, "largest_force_left_eV_per_angstrom": 0.101, "dopants": {"Ga": {"effective_coordination_number": 3.96, "oxygen_bond_angstrom": 1.865, "share_of_its_oxygens_on_Si": 0.32, "share_of_its_oxygens_on_Hf": 0.53}, "Nb": {"effective_coordination_number": 3.97, "oxygen_bond_angstrom": 1.892, "share_of_its_oxygens_on_Si": 0.0, "share_of_its_oxygens_on_Hf": 0.8}}, "Si_O_Si_bridges": 45, "oxygens_on_one_Si": 6, "O_O_bonds": 0}, "structure_from_the_learned_potentials": {"cell_angstrom": [10.5, 10.5, 29.0], "elements": "Si Si O O Si O Si O Si Si O O O O O O Si O O Si O O Si O O O O O Si O O O O Si O O Si Si O O Si O Si Si O O Si Si O O O O O O Si O O O O O O O Si O O Si O Si Si O O Si O O O O O O Hf O Hf O O O Hf O O O O O O O Hf O O Hf O O O Hf O Hf Hf Hf Hf O Hf O Hf Hf O Hf O O O O O Hf O O Hf Hf O O Hf Hf O O O O O O O O O Hf Hf O O O Hf O Hf Hf O Ga O O O Ga Ga O O Ga Ga O O O Ga O Nb Nb O O O O", "tags": "0101000011100001110111100100111111100110000111000101011000111001111011102221111221112111112212221111212212212112212121122121211112111222112111121111111111111111111111", "positions_angstrom": [[4.026, 0.804, 6.051], [8.139, 3.555, 11.967], [7.85, 9.579, 5.205], [7.746, 6.427, 9.891], [6.425, 9.243, 5.963], [7.815, 1.216, 8.419], [9.622, 6.257, 5.88], [5.628, 2.714, 8.698], [4.797, 7.779, 10.667], [2.753, 2.523, 10.463], [1.335, 5.466, 11.55], [0.784, 2.546, 5.36], [5.471, 4.987, 5.411], [0.204, 5.222, 5.18], [9.85, 6.064, 7.499], [5.419, 7.586, 9.181], [6.836, 1.974, 9.52], [7.867, 9.971, 12.648], [6.724, 6.075, 7.472], [6.417, 6.337, 8.983], [10.409, 4.381, 9.624], [3.594, 3.853, 10.142], [0.482, 4.154, 11.136], [9.876, 7.841, 5.533], [8.093, 5.905, 5.371], [4.431, 9.344, 10.714], [2.8, 4.302, 5.299], [1.184, 4.244, 7.373], [7.446, 6.54, 11.49], [6.153, 0.836, 10.46], [1.585, 6.268, 9.03], [2.244, 2.049, 9.022], [7.897, 2.404, 13.084], [4.703, 4.011, 8.981], [5.658, 5.092, 9.649], [3.598, 0.368, 7.584], [8.024, 10.09, 8.328], [1.904, 6.64, 10.584], [5.982, 7.281, 11.706], [4.524, 2.376, 5.895], [1.084, 0.961, 5.663], [5.212, 10.276, 5.579], [9.383, 9.387, 5.775], [8.628, 9.214, 11.36], [9.719, 3.855, 12.043], [10.065, 9.959, 11.31], [1.238, 4.073, 5.761], [2.177, 0.593, 8.373], [4.113, 4.438, 7.552], [3.035, 3.508, 15.927], [6.049, 7.687, 5.564], [1.715, 10.047, 9.519], [2.629, 0.649, 5.183], [8.072, 9.424, 9.839], [4.465, 0.667, 14.182], [6.734, 9.429, 7.565], [9.28, 9.691, 7.38], [1.032, 0.646, 7.251], [7.646, 2.992, 10.502], [1.467, 2.877, 11.351], [1.052, 7.951, 10.92], [10.432, 10.447, 5.082], [4.257, 4.004, 5.994], [5.125, 0.083, 12.811], [6.536, 9.087, 17.34], [1.119, 9.55, 10.95], [8.563, 7.668, 11.902], [0.467, 5.274, 8.393], [4.848, 0.3, 11.235], [7.489, 5.075, 12.214], [1.971, 10.12, 12.16], [6.55, 6.152, 5.878], [5.544, 9.877, 23.106], [8.01, 8.458, 21.764], [2.994, 10.0, 23.22], [0.042, 0.942, 14.226], [4.869, 5.414, 14.493], [0.185, 1.386, 21.154], [8.185, 10.315, 17.192], [0.017, 10.028, 23.262], [9.846, 1.454, 22.91], [9.309, 6.584, 15.254], [0.237, 8.391, 21.191], [6.843, 6.493, 19.624], [9.613, 4.791, 22.777], [8.074, 10.4, 15.112], [4.227, 6.877, 19.192], [5.83, 5.972, 17.189], [6.834, 3.392, 19.229], [0.227, 4.909, 21.048], [3.105, 6.658, 23.147], [8.034, 4.606, 21.593], [5.186, 4.859, 19.035], [0.609, 3.117, 23.056], [8.478, 6.483, 23.237], [6.765, 10.062, 21.536], [4.056, 8.215, 16.854], [6.499, 7.587, 14.875], [5.42, 5.052, 21.115], [5.069, 3.704, 15.479], [5.573, 1.401, 21.301], [5.838, 8.006, 19.03], [4.249, 8.34, 22.658], [1.939, 3.113, 21.53], [7.495, 5.917, 16.059], [2.762, 8.367, 21.244], [1.65, 10.063, 21.613], [0.296, 3.734, 15.191], [4.301, 1.154, 22.91], [0.238, 1.458, 18.932], [5.129, 3.222, 17.405], [9.671, 8.133, 22.814], [0.418, 6.543, 23.118], [4.198, 0.78, 17.939], [2.839, 4.905, 21.303], [8.557, 5.184, 17.579], [5.826, 1.844, 23.918], [2.685, 6.77, 17.895], [4.231, 3.007, 19.654], [8.696, 3.063, 23.618], [6.975, 6.432, 21.72], [10.19, 5.332, 18.995], [8.084, 0.973, 22.189], [6.36, 10.158, 19.59], [4.368, 5.041, 22.812], [8.035, 3.169, 17.604], [9.353, 7.041, 19.318], [1.313, 10.201, 19.561], [1.334, 8.301, 17.474], [3.525, 3.118, 22.981], [6.974, 1.36, 17.596], [9.363, 1.614, 16.878], [3.701, 1.418, 11.123], [5.597, 6.87, 23.094], [2.779, 1.249, 21.389], [1.732, 6.567, 21.549], [5.661, 1.652, 19.183], [5.513, 8.32, 21.028], [6.057, 4.396, 23.598], [9.618, 3.24, 18.888], [3.079, 2.746, 17.924], [9.316, 10.325, 18.908], [0.036, 8.622, 19.025], [6.886, 2.911, 22.679], [9.44, 8.611, 16.976], [4.841, 9.907, 16.919], [2.534, 6.41, 15.69], [3.219, 4.832, 18.147], [7.181, 3.979, 15.734], [1.472, 10.226, 13.873], [6.865, 9.273, 14.266], [1.417, 1.62, 17.217], [5.367, 10.193, 15.171], [8.744, 0.914, 13.671], [1.652, 4.724, 15.796], [3.88, 8.086, 13.752], [4.982, 2.173, 14.306], [0.742, 5.732, 17.206], [0.336, 2.032, 15.747], [0.762, 8.686, 14.612], [4.419, 7.152, 15.083], [0.191, 7.596, 15.963], [2.941, 0.481, 14.628], [1.391, 6.698, 19.484], [3.469, 6.894, 10.853], [1.66, 2.845, 19.452]]}, "structure_after_r2SCAN": {"cell_angstrom": [10.5, 10.5, 29.0], "elements": "Si Si O O Si O Si O Si Si O O O O O O Si O O Si O O Si O O O O O Si O O O O Si O O Si Si O O Si O Si Si O O Si Si O O O O O O Si O O O O O O O Si O O Si O Si Si O O Si O O O O O O Hf O Hf O O O Hf O O O O O O O Hf O O Hf O O O Hf O Hf Hf Hf Hf O Hf O Hf Hf O Hf O O O O O Hf O O Hf Hf O O Hf Hf O O O O O O O O O Hf Hf O O O Hf O Hf Hf O Ga O O O Ga Ga O O Ga Ga O O O Ga O Nb Nb O O O O", "tags": "0101000011100001110111100100111111100110000111000101011000111001111011102221111221112111112212221111212212212112212121122121211112111222112111121111111111111111111111", "positions_angstrom": [[4.026, 0.804, 6.051], [8.109, 3.746, 11.884], [7.85, 9.579, 5.205], [7.714, 6.593, 9.849], [6.425, 9.243, 5.963], [7.815, 1.216, 8.419], [9.622, 6.257, 5.88], [5.628, 2.714, 8.698], [4.781, 7.898, 10.657], [2.753, 2.574, 10.494], [1.349, 5.538, 11.546], [0.784, 2.546, 5.36], [5.471, 4.987, 5.411], [0.204, 5.222, 5.18], [9.85, 6.064, 7.499], [5.355, 7.65, 9.155], [6.884, 2.039, 9.501], [7.939, 10.274, 12.588], [6.724, 6.075, 7.472], [6.379, 6.412, 8.967], [10.441, 4.386, 9.632], [3.568, 3.898, 10.097], [0.498, 4.22, 11.159], [9.876, 7.841, 5.533], [8.093, 5.905, 5.371], [4.512, 9.48, 10.81], [2.8, 4.302, 5.299], [1.184, 4.244, 7.373], [7.442, 6.735, 11.45], [6.231, 0.939, 10.494], [1.534, 6.331, 9.039], [2.217, 2.012, 9.097], [7.757, 2.671, 13.023], [4.721, 4.031, 8.978], [5.654, 5.142, 9.631], [3.598, 0.368, 7.584], [8.024, 10.09, 8.328], [1.873, 6.736, 10.586], [5.956, 7.394, 11.679], [4.524, 2.376, 5.895], [1.084, 0.961, 5.663], [5.212, 10.276, 5.579], [9.383, 9.387, 5.775], [8.62, 9.401, 11.358], [9.702, 3.955, 12.031], [10.064, 10.092, 11.165], [1.238, 4.073, 5.761], [2.177, 0.593, 8.373], [4.113, 4.438, 7.552], [2.94, 4.211, 15.806], [6.049, 7.687, 5.564], [1.762, 9.974, 9.456], [2.629, 0.649, 5.183], [8.023, 9.477, 9.839], [4.419, 1.312, 14.079], [6.734, 9.429, 7.565], [9.28, 9.691, 7.38], [1.032, 0.646, 7.251], [7.691, 3.125, 10.408], [1.484, 2.949, 11.4], [1.041, 8.037, 11.005], [10.432, 10.447, 5.082], [4.257, 4.004, 5.994], [5.255, 0.44, 12.887], [6.423, 9.841, 17.289], [1.111, 9.639, 10.913], [8.528, 7.86, 11.904], [0.467, 5.274, 8.393], [4.93, 0.447, 11.279], [7.498, 5.258, 12.12], [1.914, 10.391, 12.048], [6.55, 6.152, 5.878], [5.525, 10.703, 23.029], [7.99, 9.284, 21.686], [2.975, 10.827, 23.142], [0.022, 1.52, 14.11], [4.746, 6.092, 14.484], [0.167, 2.206, 21.074], [8.092, 11.055, 17.114], [-0.002, 10.854, 23.185], [9.826, 2.28, 22.832], [9.158, 7.34, 15.19], [0.219, 9.186, 21.113], [6.83, 7.32, 19.561], [9.593, 5.618, 22.699], [7.942, 10.947, 15.039], [4.15, 7.675, 19.127], [5.774, 6.784, 17.214], [6.752, 4.204, 19.057], [0.201, 5.697, 20.971], [3.086, 7.484, 23.07], [8.014, 5.432, 21.515], [5.124, 5.639, 18.97], [0.59, 3.943, 22.978], [8.459, 7.31, 23.16], [6.746, 10.888, 21.459], [3.919, 8.954, 16.723], [6.307, 8.294, 14.819], [5.405, 5.859, 21.034], [4.959, 4.322, 15.314], [5.554, 2.228, 21.223], [5.779, 8.782, 18.982], [4.23, 9.166, 22.58], [1.919, 3.939, 21.453], [7.361, 6.671, 16.02], [2.742, 9.193, 21.166], [1.631, 10.89, 21.536], [0.231, 4.416, 15.072], [4.281, 1.98, 22.833], [0.206, 2.232, 18.888], [5.024, 3.902, 17.242], [9.652, 8.959, 22.737], [0.399, 7.37, 23.041], [4.105, 1.514, 17.93], [2.82, 5.731, 21.225], [8.489, 5.937, 17.495], [5.807, 2.67, 23.84], [2.619, 7.515, 17.82], [4.184, 3.804, 19.548], [8.677, 3.89, 23.541], [6.956, 7.258, 21.642], [10.116, 6.082, 18.931], [8.065, 1.8, 22.111], [6.381, 10.984, 19.504], [4.349, 5.867, 22.734], [7.989, 3.917, 17.453], [9.333, 7.804, 19.275], [1.275, 10.982, 19.487], [1.245, 9.033, 17.385], [3.506, 3.944, 22.903], [6.916, 2.13, 17.511], [9.231, 2.342, 16.634], [3.778, 1.555, 11.184], [5.578, 7.696, 23.016], [2.76, 2.075, 21.311], [1.713, 7.394, 21.471], [5.615, 2.436, 19.083], [5.472, 9.163, 20.952], [6.038, 5.223, 23.52], [9.544, 3.966, 18.771], [3.01, 3.505, 17.828], [9.296, 11.131, 18.786], [-0.014, 9.405, 18.946], [6.867, 3.737, 22.601], [9.343, 9.342, 16.947], [4.712, 10.631, 16.909], [2.399, 7.126, 15.59], [3.184, 5.597, 18.009], [7.044, 4.748, 15.65], [1.419, 10.782, 13.721], [6.645, 9.959, 14.159], [1.326, 2.377, 17.132], [5.261, 10.996, 15.213], [8.749, 1.285, 13.609], [1.553, 5.435, 15.709], [3.752, 8.742, 13.631], [4.879, 2.839, 14.028], [0.642, 6.455, 17.12], [0.266, 2.706, 15.614], [0.651, 9.324, 14.53], [4.265, 7.849, 15.001], [0.066, 8.291, 15.914], [2.869, 1.14, 14.363], [1.35, 7.453, 19.4], [3.436, 7.038, 10.829], [1.612, 3.658, 19.362]]}, "run_times": ["melt and quench of 2 cells with the learned potential PET-MAD, 64 runs (166 atoms): 2,062 to 4,913 s each on 4 vCPUs (AMD EPYC, Intel Xeon).", "r²SCAN relaxation, 128 runs (166 atoms): 105 to 1,262 s each on 16 vCPUs (AMD EPYC, Intel Xeon).", "HSE06 single point, 4 runs (166 atoms): 441 to 734 s each on 16 vCPUs (AMD EPYC)."]}